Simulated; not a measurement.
{"formula": "Ba2LaAg5S6", "space_group": "C2/m", "property": "lattice thermal conductivity", "of": {"temperature_K": 600}, "method": {"name": "the phonons' Boltzmann equation with three-phonon, four-phonon and isotope scattering, and wave-like tunnelling between branches, on forces from r²SCAN", "program": "The DFT code, phono3py 4.13 and FourPhonon 1.3, with our own scripts for the force constants", "known_error": "In our tests near 300 K, some in PBEsol, crystals that were too anharmonic for this method or had imaginary modes came out at 0.3 to 4 times the measured value."}, "notes": ["An element's sites are numbered in the order in which the structure lists them.", "Wavevectors q are in the reciprocal axes of the conventional cell.", "The remaining notes are on the crystal's structure and ground state.", "r²SCAN puts Cu's and Ag's filled d levels too high, so such a compound's gap is typically 0.6 to 1.1 eV too narrow, and can close."], "caution": "Some of these results are doubtful; see the notes after them.", "structure": {"cell": {"a": 14.033, "b": 4.266, "c": 11.261, "beta": 94.75}, "sites": [["Ag", "2a", 0, 0, 0], ["Ag", "4i", 0.0195, 0, 0.2533], ["Ag", "4i", 0.3563, 0, 0.0358], ["Ba", "4i", 0.251, 0, 0.709], ["La", "2d", 0, 0.5, 0.5], ["S", "4i", 0.1322, 0, 0.4477], ["S", "4i", 0.1581, 0, 0.0996], ["S", "4i", 0.414, 0, 0.2574]], "relaxed_in": "r²SCAN", "starting_structure": "a measured one from the Crystallography Open Database"}, "values": {"conductivity_W_per_m_K": null}, "ground_state": {"method": "r²SCAN", "program": "dft", "energy_above_hull_meV_per_atom": 0, "magnetic_order": "none"}, "notes_on_the_results": {"notes": ["The conductivity isn't settled, since in displacements as large as thermal motion's at 600 K the cubic forces are 34.8% of the harmonic ones, and we trust force constants of the lattice at rest only up to 30%. The fitted force constants give no imaginary phonon.", "Its phonons' widths are on average 18.2% of their frequencies, counting none as over 100%, where we trust this perturbation theory only up to 8%. Without four-phonon scattering, whose calculated rates are unsure once they are so high, the mean width would be 10.7%. The solution itself came to 0.41 W/(m K), as a mean over directions. That and the figures below may be far off, and count as no values. In our tests, crystals that were too anharmonic mostly came out at 0.4 to 0.9 times their measured conductivities, but CuI at 4 times. The force constants were fitted to the forces in 100 randomly displaced supercells, with Born charges found by perturbation theory with r²SCAN.", "By direction, the solution came to 0.37 W/(m K) along a, 0.45 along b and 0.39 along c, and its principal values are 0.32, 0.45 and 0.46. The lowest lies 39° from a.", "The heat capacity is 1.71 MJ/(m³ K). In displacements as large as classical thermal motion's, the cubic forces are 35% of the harmonic ones. The strongest bonds set that figure, which says little of a loosely held atom. Over all the modes, most of which carry little heat, the phonons' widths are on average 18.2% of their frequencies, and would be 10.7% without four-phonon scattering. Four-phonon collisions make 29% of the scattering of those that carry the heat.", "Half of the heat is carried by phonons below 29 cm⁻¹, and nine tenths below 130, in a spectrum that reaches 325. Half is carried by free paths of over 3.9 nm, in modes that hold 0.50% of the heat capacity. Half is carried by phonons that are faster than 1.7 km/s, and half by those that live longer than 2.0 ps. These medians follow whichever modes still carry the heat, so more scattering can raise them.", "By frequency, in steps of 25 cm⁻¹ from zero, the shares of the heat are 38, 31, 9, 6, 6, 1, 1, 2 and 3%, with 3% above 225. By branch, counted from the lowest at each wavevector, the first 6 carry 16, 22, 21, 7, 3 and 2%, and the other 36 together 28%.", "These are the 8 modes with the largest shares of the heat on this mesh of 650 wavevectors, each with its number of equivalent wavevectors, its frequency, speed and lifetime, and their joint share: branch 3 at q = (0, 0, 1/5), ×2, 25 cm⁻¹, 4.2 km/s, 7.2 ps, 5.1%; branch 3 at q = (1/5, 0, 0), ×2, 17 cm⁻¹, 3.7 km/s, 12 ps, 4.5%; branch 2 at q = (1/5, 1/13, 0), ×4, 16 cm⁻¹, 2.1 km/s, 13 ps, 3.5%; branch 3 at q = (1/5, 0, −1/5), ×2, 25 cm⁻¹, 3.4 km/s, 8.5 ps, 3.2%; branch 2 at q = (0, 0, 1/5), ×2, 11 cm⁻¹, 1.8 km/s, 19 ps, 2.4%; branch 2 at q = (1/5, 0, 0), ×2, 11 cm⁻¹, 2.1 km/s, 17 ps, 2.2%; branch 2 at q = (0, 1/13, 0), ×2, 13 cm⁻¹, 2.1 km/s, 10 ps, 1.9%; branch 1 at q = (1/5, 0, 0), ×2, 9 cm⁻¹, 1.9 km/s, 17 ps, 1.8%. The modes nearest Γ also stand for the longer waves that the mesh misses, so their shares, and those of the lowest frequencies, depend on the mesh. The four-phonon rates are sampled at random, so the lifetime and share of a mode that is scattered mostly that way can be far off.", "It would be 26% higher without four-phonon scattering, the same with one isotope of each element, and the same by relaxation times, which treat every collision as resisting the flow. Tunnelling between modes gives 53% of it, or 0.22 W/(m K), which is left out of the shares of the heat above. Our own correction for the longest sound waves, which phono3py's mesh samples poorly, gives 7% of the conductivity. In grains of 100 nm, whose walls scatter every phonon, it is 0.39 W/(m K), or 95% as much. Of the heat in those grains, tunnelling aside, half is carried below 34 cm⁻¹ and nine tenths below 136, and the lowest three branches carry 55%. With the bulk crystal's tunnelling, the conductivity within such a grain is 0.35 W/(m K) along a, 0.43 along b and 0.37 along c. Tunnelling isn't calculated again for the mean values without four-phonon scattering, with one isotope of each element and in grains, but is held at 0.22 W/(m K).", "By the fitted force constants, the lowest optical mode at Γ is 33 cm⁻¹, moving the atoms mostly along b, with 82% of its kinetic energy on Ag (35% on Ag3 and 27% on Ag1); and the lowest mode of the waves that double the cell, at q = (0, 0, 1/2), is 21 cm⁻¹, moving the atoms mostly along b, with 39% of its kinetic energy on Ag (31% on Ag2), 25% on Ba, 18% on La and 18% on S. Under 40 cm⁻¹ the fit can be off by tens of cm⁻¹, and can hide a weak instability.", "At 600 K its phonons are strongly damped. Heat then also shifts their frequencies, which is left out, and can change the value by a third or more.", "A separate calculation of its harmonic spectrum, by frozen waves, found no imaginary mode at its own wavevectors."]}, "run_times": {"this_property": ["Drawing of randomly displaced supercells: 1 s on 4 vCPUs (AMD EPYC).", "r²SCAN single point, 104 runs: from 9 s (56 atoms, 4 k-points) to 65 s (70 atoms, 16 k-points) on 16 vCPUs, summing to 38 min.", "r²SCAN DFPT permittivity and Born charges with their ground state (14 atoms, 60 k-points, further k-points of its own for the field's response): 61 s on 16 vCPUs (AMD EPYC).", "phono3py and FourPhonon, phonon Boltzmann transport with three-phonon scattering and randomly sampled four-phonon processes, after a fit of force constants to given forces (14 atoms, 650 three-phonon q-points): 8.8 min on 16 vCPUs (AMD EPYC).", "Together these used 13 vCPU-hours."]}}